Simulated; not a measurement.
{"formula": "KCrUO6", "space_group": "P2_1/c", "property": "relaxed structure and formation energy", "method": {"name": "r²SCAN+U (U = 1 eV on Cr and 1 eV on uranium)", "program": "dft", "known_error": "On oxides and halides of Ce and uranium in our tests, it missed measured formation enthalpies by 0.04 eV per atom on average."}, "notes": ["The values with spin–orbit coupling rest on a further run, with no atom moved and the spins started along c. All the others leave it out.", "The hull is built from a list of measured and predicted phases of these elements, in the same method. Most of those were relaxed by a learned potential and then loosely by DFT, which in a few left the potential's cell as it was.", "The energies of the metals with a U, and of O₂, F₂ and Cl₂, each have a shift that is fitted to measured formation enthalpies.", "A label such as O1 counts that element's sites, in the structure's order.", "The formation energy is relative to bcc K, Cr's fitted energy, uranium's fitted energy and O₂'s fitted energy.", "Our list of phases has no other structure of this formula, so none was compared.", "Uranium has no stable isotope, so this crystal is radioactive.", "The formation energy isn't corrected for spin–orbit coupling.", "In our tests on oxides, the gap in r²SCAN with a U missed measured ones by 0.5 eV on average, and was about as often too wide as too narrow.", "With spin–orbit coupling a gap in r²SCAN+U is usually too narrow, so it needn't be nearer the real one than the gap without.", "r²SCAN+U can choose the wrong magnetic order, or give one to a crystal that really has none."], "caution": "Some of these results are doubtful; see the notes after them.", "structure": {"cell": {"a": 6.632, "b": 8.313, "c": 10.479, "beta": 103.58}, "sites": [["K", "4e", 0.037, 0.2235, 0.3438], ["Cr", "4e", 0.378, 0.642, 0.9478], ["U", "4e", 0.4852, 0.0207, 0.1776], ["O", "4e", 0.1403, 0.6295, 0.9461], ["O", "4e", 0.2117, 0.0667, 0.1292], ["O", "4e", 0.2412, 0.0251, 0.768], ["O", "4e", 0.4078, 0.709, 0.7876], ["O", "4e", 0.4543, 0.0624, 0.3968], ["O", "4e", 0.4658, 0.6587, 0.5074]], "relaxed_in": "r²SCAN+U (U = 1 eV on Cr and 1 eV on uranium)", "before_relaxation": {"source": "a measured one from the Crystallography Open Database", "space_group": "P2_1/c", "cell": {"a": 6.548, "b": 8.355, "c": 10.42, "beta": 105.04}, "sites": [["K", "4e", 0.044, 0.2381, 0.3543], ["Cr", "4e", 0.3806, 0.6441, 0.9467], ["U", "4e", 0.4843, 0.0224, 0.178], ["O", "4e", 0.1396, 0.6339, 0.9427], ["O", "4e", 0.205, 0.0641, 0.1229], ["O", "4e", 0.2375, 0.0191, 0.7619], ["O", "4e", 0.4116, 0.7093, 0.7856], ["O", "4e", 0.4492, 0.0627, 0.3945], ["O", "4e", 0.4715, 0.6574, 0.5084]]}}, "values": {"formation_energy_eV_per_atom": -2.604, "energy_above_hull_meV_per_atom": 0, "band_gap_eV": 1.93, "gap_is_direct": true, "least_direct_gap_eV": 1.93, "density_g_per_cm3": 5.03, "volume_Å3_per_atom": 15.6, "magnetic_order": "antiferromagnetic", "kind_of_order_is_decided_in_this_method": true, "net_moment_μB_per_formula_unit": 0.0, "band_gap_with_spin_orbit_eV": 1.77, "dimensions_of_bonding": 3, "is_polar": false, "nearest_neighbours_Å": {"Cr–O": 1.58, "U–O": 1.81, "K–O": 2.71}, "neighbours": {"K": "11 O at 2.71 to 3.44 Å [1 more O at 4.12 Å]", "Cr": "5 O (1 at 1.58 and 4 at 1.82 to 1.89 Å) [CrO₅ square pyramid]", "U": "7 O (2 at 1.81 and 5 at 2.30 to 2.38 Å, the nearest two 178° apart) [distorted UO₇ pentagonal bipyramid]", "O1": "1 Cr at 1.58 Å and 3 K (1 at 2.84, 1 at 3.14 and 1 at 3.23 Å)", "O2": "1 U at 1.81 Å and 3 K (1 at 3.05, 1 at 3.34 and 1 at 3.42 Å)", "O3": "1 U at 1.81 Å and 2 K at 2.71 and 2.83 Å", "O4": "1 Cr at 1.82 Å, 2 U at 2.35 and 2.36 Å and 1 K at 3.00 Å", "O5": "2 Cr at 1.86 and 1.89 Å (103° apart), 1 U at 2.38 Å and 1 K at 3.01 Å", "O6": "1 Cr at 1.82 Å and 2 U at 2.30 and 2.34 Å"}, "shortest_distances_of_other_pairs_Å": {"Cr–Cr": 2.92, "Cr–U": 3.31, "K–Cr": 3.77, "U–U": 3.79}, "lowest_mixture_of_other_formulas": [{"formula": "KCr3O8", "space_group": "C2/m", "share_of_atoms": 0.444, "formation_energy_eV_per_atom": -1.953, "structure_is_from": "the Materials Project"}, {"formula": "K2U2O7", "space_group": "P2_1", "share_of_atoms": 0.407, "formation_energy_eV_per_atom": -3.027, "structure_is_from": "the Materials Project"}, {"formula": "UO3", "space_group": "I4/mmm", "share_of_atoms": 0.148, "formation_energy_eV_per_atom": -3.15, "structure_is_from": "our own calculations"}], "energy_above_that_mixture_meV_per_atom": -36}, "measured": ["Measured at an unlisted temperature: a = 6.548 Å, b = 8.355 Å, c = 10.420 Å and β = 105.04° (Locock et al., Chemistry of Materials, 2004; COD 4001605). The relaxed volume is 2.0% larger. In the measured cell, the relaxed fractional coordinates put every atom within 0.17 Å of its measured place.", "Measured: volume 15.29 Å³/atom (293 K, diffraction)."], "notes_on_the_results": {"notes": ["DFT reaches this structure both by itself and after a learned potential has taken the relaxation's first steps. No distortion of lower symmetry was looked for, except any that an order of spins or orbitals brings, so the crystal may be unstable against one.", "Through its 5 O, Cr shares edges with 1 Cr and 2 U, and corners with 2 U. Through its 7 O, U shares edges with 2 Cr and 1 U, and corners with 2 Cr and 2 U. That count leaves out K.", "The relaxed crystal is itself among the listed phases, one from the Materials Project, and the Materials Project or the COD lists a sample in its space group.", "Occupations of the d and f shells' natural orbitals, out of 1 for each spin, with U = 1 eV on Cr and 1 eV on uranium: Cr, majority 0.97, 0.46, 0.44, 0.43, 0.39 and minority 0.39, 0.37, 0.35, 0.34, 0.17; U, 0.56, 0.25, 0.24, 0.10, 0.08, 0.04, 0.03 in both spins.", "The electrons with a U may settle in several states, and this is the lowest that a search found in this cell.", "The band gap is direct, at a point near k = (0.17, 0.37, −0.33). The valence bands are as high at the zone-boundary point k = (0, 0, 0.5), to within 0.01 eV. The conduction bands are as low at the zone-boundary point k = (0.5, 0.5, 0), to within 0.01 eV. Here k is in the reciprocal axes of the conventional cell.", "Its band edges weren't searched for again with spin–orbit coupling, so its gap with that may be too wide."]}, "run_times": {"relaxation_and_ground_state": ["The learned potential PET-OMat, first guess at the structure, which DFT may not use (36 atoms): 13 s on 4 vCPUs (AMD EPYC).", "r²SCAN+U single point, 24 runs (spin-polarised): from 20 s (36 atoms, 12 k-points, light settings) to 1.9 min (72 atoms, 12 k-points, light settings) on 16 vCPUs (AMD EPYC), summing to 23 min.", "r²SCAN+U single point (36 atoms, 24 k-points, light settings): 45 s on 4 vCPUs (AMD EPYC).", "r²SCAN+U search for the lowest filling of the orbitals, 3 runs (36 atoms, 6 k-points, spin-polarised, light settings): 35 s to 3.2 min each on 4 vCPUs (AMD EPYC), summing to 6.8 min.", "r²SCAN+U relaxation, 2 runs (36 atoms, spin-polarised): 1.8 min (12 k-points, 7 steps) and 6.2 min (24 k-points, 11 steps) on 16 vCPUs (AMD EPYC).", "r²SCAN+U single point with band energies, 3 runs (36 atoms, spin-polarised): from 42 s (12 k-points, bands at 15 k-points) to 3.4 min (72 k-points, bands at 96 k-points) on 16 vCPUs (AMD EPYC), summing to 7.2 min.", "r²SCAN+U+SOC single point with band energies (36 atoms, 12 k-points, bands at 15 k-points): 6.1 min on 16 vCPUs (AMD EPYC).", "Together these used 12 vCPU-hours."]}}